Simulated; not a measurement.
{"formula": "BaY4Si5O17", "space_group": "P2_1/m", "property": "Bader charges", "method": {"name": "r²SCAN, with Bader's analysis of the density", "program": "our DFT code", "known_error": "In our tests on over 100 crystals, our DFT code's and VASP's mean charges of an element differed by 0.01 e in the median, and by about 0.3 e at most, in perchlorates, where our DFT code's match a calculation with all the electrons."}, "notes": ["Sites are numbered by element in the order of the structure's list, and are given only where an element's atoms differ by 0.05 e or more.", "A Bader charge is not an oxidation state: in a salt it's usually smaller, and in an alloy it also counts how the atoms share the space.", "Our own script averages the atoms' charges, and gives any maximum of the density on a bond between two like atoms of a non-metal or metalloid to those atoms.", "The remaining notes are on the crystal's structure and ground state.", "The gap in r²SCAN is typically 20 to 30% too narrow, by our tests."], "values": {"mean_charges_e": {"Ba": 1.67, "Y": 2.31, "Si": 3.32, "O": -1.62}, "charges_of_unlike_sites_e": {"O1": -1.72, "O2": -1.61, "O3": -1.61, "O4": -1.7, "O5": -1.6, "O6": -1.59, "O7": -1.6, "O8": -1.6, "O9": -1.59, "O10": -1.61}, "mean_basin_volumes_Å3": {"Ba": 25.2, "Y": 12.8, "Si": 2.8, "O": 16.0}}, "structure": {"cell": {"a": 5.542, "b": 19.794, "c": 6.881, "beta": 106.65}, "sites": [["Ba", "2e", 0.2433, 0.25, 0.3107], ["Y", "4f", 0.3011, 0.0389, 0.6182], ["Y", "4f", 0.3523, 0.6584, 0.0185], ["Si", "2e", 0.0644, 0.25, 0.7807], ["Si", "4f", 0.1968, 0.0608, 0.0956], ["Si", "4f", 0.2284, 0.6358, 0.4927], ["O", "2a", 0, 0, 0], ["O", "2e", 0.3559, 0.25, 0.9186], ["O", "2e", 0.8665, 0.25, 0.9142], ["O", "4f", 0.0184, 0.1837, 0.6304], ["O", "4f", 0.0437, 0.1284, 0.1151], ["O", "4f", 0.1031, 0.5635, 0.5188], ["O", "4f", 0.3624, 0.6735, 0.703], ["O", "4f", 0.3696, 0.0732, 0.9412], ["O", "4f", 0.3741, 0.0342, 0.3131], ["O", "4f", 0.4194, 0.6295, 0.3516]], "relaxed_in": "r²SCAN", "starting_structure": "a calculated one from the Materials Project"}, "ground_state": {"method": "r²SCAN", "program": "our DFT code", "energy_above_hull_meV_per_atom": 0, "magnetic_order": "none"}, "run_times": {"this_property": ["Our DFT code, r²SCAN single point with Bader charges (54 atoms, 60 k-points): 43 s on 16 vCPUs (AMD EPYC)."]}}